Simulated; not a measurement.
{"property": "core-level binding energies and their shifts (XPS)", "surface": "bare Ir(111)", "species": "Br (bromine atom), adsorbed whole. It is bonded to 3 Ir of the surface, in a hollow with no atom of the next layer beneath it.", "structure_from": "r²SCAN+rVV10 in our DFT code relaxed it, after a search with a learned potential. It's the lowest structure found in which the adsorbate stays whole, and its reactions, which may lead lower, weren't searched for. In that functional it lies at -3.15 eV from the clean slab and the free adsorbate.", "series": ["Core levels after adsorption of single atoms on bare Ir(111), changing the element", "Core levels after adsorption of Br on the close-packed faces of bare metals, changing the metal"], "slab": "The slab was cut from the bulk crystal, with 4 atomic layers. The lowest 2 are held at the bulk's places. Here its cell has 64 Ir and Br in all, on 1.02 nm², which makes 0.98 of the added species per nm².", "definition": "A binding energy is the energy that takes one electron out of that atom's core shell, with the other electrons relaxed and the nuclei held, as in the main line of an X-ray photoelectron spectrum (XPS). It counts from the Fermi level. For a shift from a gas, the clean face's work function is added. A shift is this line less the other, so that a positive one is a higher binding energy. Its initial-state part is the change in the depth of the shell's Kohn–Sham level without a hole, and its final-state part is the rest, which is negative where the hole is better screened. Satellites, multiplets and vibrations are left out.", "method": "Plane-wave PAW DFT in VASP 6.6.1, in r²SCAN, RPBE and PBEsol, all on that one structure, with a cutoff of 450 eV, real-space projectors, Gaussian smearing of 0.15 eV, a shifted 3×3 mesh, and the Coulomb kernel cut off across the vacuum. The PAW files are Ir and Br_GW. Each energy is the difference of two self-consistent total energies, with and without the hole (ΔSCF). The hole is spherical and has no spin, and the rest of the core is frozen. The runs have no spin. The electron goes to the Fermi level. Our own classical correction, for a charge and its mirror image with the calculated dipole, takes out the repulsion of the hole's periodic images. Charges are Bader's, from critic2, and count the hole's own. They're only a rough guide to a shift, since a hole makes its atom's basin swell, and the border between two atoms of one element moves easily. So a species' gain of Bader electrons overstates what the hole draws from the slab, most of all where its atom is bonded to the surface. A bond here is a distance within about 0.4 Å of the sum of two covalent radii.", "scale": "The calculation gives only differences, so each functional is made to match one measured line of each element, which no shift depends on: Br 3d5/2 at 77.36 eV in HBr gas (as given by Beach, 1985); Ir 4f7/2 at 60.8 eV from the Fermi level in iridium (as given by the X-Ray Data Booklet).", "known_errors": "Our lab check was on faces of metals, clean and with atoms or small molecules. r²SCAN missed 19 measured shifts of the substrate's own top atoms by 0.07 eV on average, or 20% of their mean size (RPBE by 0.06 eV and PBEsol by 0.06 eV), and by 0.1 at most, and had the right sign in 15 of the 15 of 0.2 eV or more. It missed 34 binding energies by 0.20 eV on average, or 0.05% (RPBE by 0.26 eV and PBEsol by 0.27 eV), and by 0.7 at most. In a change of those from one species or surface to another it missed by 0.29 eV, or 23% of the changes' mean size. That met our own marks. On the molecules by which we chose the PAW files, r²SCAN's shifts differed on average from those of all-electron PySCF, whose whole core relaxes, by 0.08 eV for Br (3%; 4 molecules; 0.01 eV in the final-state part alone). No all-electron calculation has tested the frozen core of Ir. In tests on Al, Cu or Ru, a line moved by 0.02 eV on average and 0.07 at most with the holes twice as far apart, at the same coverage (6 holes, in PBEsol); by 0.01 eV on average and 0.02 at most with a finer k-mesh (6 holes, in PBEsol); by 0.04 eV on average and 0.14 at most with a cutoff of 600 eV and exact projectors (6 holes, in r²SCAN). At the top of a tall species the holes' distance moved one by 0.11 eV. No thicker slab of a metal was tested. No shift of a surface species from a free molecule was checked against measurements, and such a one also has the error of the face's vacuum level. The lines are for this coverage, and include the field of the species in the other cells. In three PBEsol tests outside metals, a quarter of the coverage moved a line by 0.14 to 0.37 eV, or 14 to 27% of the species' change to the vacuum level. A line also depends on its structure: bonds 0.02 Å shorter moved one molecule's Hf 4f by 0.22 eV.", "substrate": {"about": "Its own lines are of a hole in a supercell of 64 atoms of the bulk crystal, at the slab's calculated lattice. The scales' crystals have lattices of their own, so even a pure metal's line can differ a little from the one that sets its scale.", "binding_energy_eV": {"Ir 4f7/2": {"r²SCAN": 60.81, "RPBE": 60.81, "PBEsol": 60.81}}, "clean_face's_work_function_eV": {"r²SCAN": 5.56, "RPBE": 5.35, "PBEsol": 5.64}, "work_function_with_the_species_in_r²SCAN_eV": 5.29}, "lines": [{"line": "Br 3d5/2", "atom": "Br1", "which_is": "Br, bonded to 3 Ir of the surface", "atoms_like_it_with_itself": 1, "bond_lengths_ang": {"surface Ir": [2.59, 2.59, 2.59]}, "height_over_the_clean_face's_outermost_heavy_atom_ang": 2.0, "binding_energy_eV": {"r²SCAN": 69.26, "RPBE": 69.38, "PBEsol": 69.38}, "shifts": [{"from": "free HBr's Br bonded to H", "eV": {"r²SCAN": -2.53, "RPBE": -2.62, "PBEsol": -2.34}, "initial-state_part_in_r²SCAN_eV": 1.75, "final-state_part_in_r²SCAN_eV": -4.28}], "in_r²SCAN": {"bader_charge_without_and_with_the_hole_e": [-0.2, 0.1], "species'_gain_of_bader_electrons_with_the_hole": 0.7, "correction_for_the_hole's_images_already_included_eV": 0.0}}, {"line": "Ir 4f7/2", "atom": "Ir2", "which_is": "surface Ir bonded to 9 Ir, and to Br of the species", "atoms_like_it_with_itself": 3, "bond_lengths_ang": {"Ir": "2.63 to 2.81", "species Br": [2.59]}, "height_over_the_clean_face's_outermost_heavy_atom_ang": 0.0, "binding_energy_eV": {"r²SCAN": 60.45, "RPBE": 60.45, "PBEsol": 60.47}, "shifts": [{"from": "the substrate's own line", "eV": {"r²SCAN": -0.36, "RPBE": -0.35, "PBEsol": -0.34}, "initial-state_part_in_r²SCAN_eV": -0.44, "final-state_part_in_r²SCAN_eV": 0.08}], "in_r²SCAN": {"bader_charge_without_and_with_the_hole_e": [0.0, -0.15], "correction_for_the_hole's_images_already_included_eV": 0.0}}], "agreement_of_the_functionals": {"shifts_whose_sign_they_agree_on": 2, "shifts_whose_sign_they_disagree_on": 0, "their_mean_span": "0.15 eV, or 11% of the shifts' mean size"}, "clean_face's_top_atoms'_binding_energies_in_r²SCAN_eV": ["Ir bonded to 9 Ir, 0.0 Å deep: 60.34", "Ir bonded to 12 Ir, 2.2 Å deep: 60.96"], "structure": {"about": "In Å, with z along the outward normal. The atoms with lines are numbered, and the rest of the species and the slab's nearest atoms follow.", "cell_ang": [[10.844, 0.0, 0.0], [-5.422, 9.391, 0.0], [0.0, 0.0, 19.0]], "atoms": ["Br1 0.00 0.00 0.00", "Ir2 1.40 0.81 -2.02", "Ir 0.00 -1.62 -2.02", "Ir -1.41 0.81 -2.02", "Ir 2.69 1.55 -4.20", "Ir 4.08 0.79 -2.05", "Ir 2.72 3.14 -2.05", "Ir 1.35 -0.78 -4.22", "Ir 0.00 1.56 -4.22", "Ir 2.74 -1.58 -2.06", "Ir 0.00 3.17 -2.06"]}, "run_times": ["the ground state of a slab in VASP, in PBEsol and then RPBE and then r²SCAN (65 atoms): 3,179 s on 16 vCPUs (AMD EPYC).", "a core hole of a slab in VASP, in PBEsol and then RPBE and then r²SCAN, 2 runs (65 atoms): 1,286 to 1,561 s each on 16 vCPUs (AMD EPYC, Intel Xeon)."]}